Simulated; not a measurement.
{"formula": "Zr3TaC2N2", "space_group": "R-3m", "property": "electric field gradients and quadrupole couplings", "method": {"name": "r²SCAN", "program": "dft", "known_error": "In our tests on 74 crystals, 83 quadrupole couplings of various elements lay typically 10% from the measured ones, and within 25% four times in five, though small ones can be far off."}, "notes": ["The gradients are for atoms at rest. Vzz is the tensor's principal value of largest size. A coupling is the size of eQVzz/h, for the isotope's tabulated quadrupole moment Q (Stone, IAEA, INDC(NDS)-0833, 2021). A site's number counts its element's sites in the structure's order.", "Spin–orbit coupling is left out, which can move the gradients at and beside Ta. In our tests it moved some heavy elements' by next to nothing, and Bi's in Bi₂Se₃ by over half."], "caution": "Some of these results are doubtful; see the notes after them.", "structure": {"cell": {"a": 3.241, "c": 31.767}, "sites": [["Zr", "3a", 0, 0, 0], ["Zr", "6c", 0, 0, 0.2482], ["Ta", "3b", 0, 0, 0.5], ["C", "6c", 0, 0, 0.1271], ["N", "6c", 0, 0, 0.3746]], "relaxed_in": "r²SCAN", "starting_structure": "a calculated one, made by putting other elements into a structure from the Materials Project or the Crystallography Open Database and relaxing it with the learned potential PET-OMat"}, "values": {"sites": {"Zr1": {"Vzz_1e21_V_per_m2": 0.0}, "Zr2": {"Vzz_1e21_V_per_m2": 0.76, "asymmetry": 0.0, "isotope": "91Zr", "quadrupole_coupling_size_MHz": 3.22, "highest_NQR_line_MHz": 0.965}, "Ta": {"Vzz_1e21_V_per_m2": -4.75, "asymmetry": 0.0, "isotope": "181Ta", "quadrupole_coupling_size_MHz": 364, "highest_NQR_line_MHz": 78.1}, "C": {"Vzz_1e21_V_per_m2": 0.06, "asymmetry": 0.0}, "N": {"Vzz_1e21_V_per_m2": -0.14, "asymmetry": 0.0, "Vzz_axis": "along c", "isotope": "14N", "quadrupole_coupling_size_MHz": 0.071, "highest_NQR_line_MHz": 0.053}}}, "ground_state": {"method": "r²SCAN", "program": "dft", "energy_above_hull_meV_per_atom": 0, "magnetic_order": "none"}, "notes_on_the_results": {"notes": ["At N, a coarser mesh of k-points changes the gradient by 7%.", "By Löwdin's projections, N's p orbital along the axis of Vzz holds 1.43 electrons, and the two across it 1.42 each on average. These counts move charge from anions to cations, so they compare only between sites with like neighbours, and to about 0.03 electron. In our tests an imbalance of under 0.2 electron followed the gradient poorly.", "At Zr1, Vzz is under 0.005 in size, and is counted as zero.", "At Zr2, Ta and C, a coarser mesh of k-points may change the gradient by up to a quarter, or by 0.04 × 10²¹ V/m² where it is small."]}, "run_times": {"this_property": ["r²SCAN single point with electric field gradients (8 atoms, 5,292 k-points): 18 s on 16 vCPUs (AMD EPYC).", "r²SCAN single point with electric field gradients (8 atoms, 2,000 k-points): 18 s on 4 vCPUs (AMD EPYC).", "r²SCAN single point (8 atoms, 1,024 k-points): 14 s on 4 vCPUs (AMD EPYC).", "Together these used 6.9 vCPU-minutes."]}}